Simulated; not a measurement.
{"formula": "C6H10HgO2", "space_group": "P2_1/c", "property": "relaxed structure and formation energy", "method": {"name": "r²SCAN+rVV10", "program": "dft", "known_error": "On molecular and organic crystals with hydrogen in our tests, none with a Hubbard U, it put 14 formation energies 0.1 eV per atom below their measured enthalpies, and made volumes 5% too small, on average. Its competing phases and elements may have used any of our builds. Put on one zero, their energies agreed within 0.13 meV per atom in nine of ten, but about one magnetic run in fifty ended in another state."}, "notes": ["The values with spin–orbit coupling rest on a further run, with no atom moved. All the others leave it out.", "The hull is built from a list of measured and predicted phases of these elements, in the same method. Most of those were relaxed by a learned potential and then loosely by DFT, which in a few left the potential's cell as it was.", "The formation energy leaves out zero-point energy, which matters with so much hydrogen.", "The cohesive energy is relative to free atoms, and not to free molecules.", "An organic compound can lie far above the hull and still keep, since its bonds change only over high barriers.", "The groups are judged by their atoms' distances, and leave out bonds to metals.", "A label such as H1 counts that element's sites, in the structure's order.", "Our list of phases has no other structure of this formula, so none was compared.", "In a crystal of molecules, the gap in r²SCAN+rVV10 was typically 35 to 45% narrower than by G₀W₀ in our tests."], "structure": {"cell": {"a": 8.73, "b": 8.93, "c": 9.352, "beta": 101.43}, "sites": [["Hg", "4e", 0.0944, 0.2094, 0.4129], ["H", "4e", 0.0362, 0.6241, 0.8109], ["H", "4e", 0.1719, 0.7604, 0.7633], ["H", "4e", 0.2125, 0.533, 0.0656], ["H", "4e", 0.2403, 0.5481, 0.4417], ["H", "4e", 0.26, 0.7281, 0.5283], ["H", "4e", 0.3474, 0.0483, 0.4624], ["H", "4e", 0.3825, 0.5781, 0.6006], ["H", "4e", 0.4379, 0.1781, 0.0476], ["H", "4e", 0.4237, 0.7006, 0.851], ["H", "4e", 0.5088, 0.6596, 0.2572], ["C", "4e", 0.0897, 0.6705, 0.7247], ["C", "4e", 0.1517, 0.5572, 0.6393], ["C", "4e", 0.2636, 0.6075, 0.5457], ["C", "4e", 0.2697, 0.0687, 0.5386], ["C", "4e", 0.344, 0.1516, 0.6691], ["C", "4e", 0.4686, 0.2375, 0.1513], ["O", "4e", 0.1162, 0.0768, 0.1419], ["O", "4e", 0.3087, 0.1318, 0.7891]], "relaxed_in": "r²SCAN+rVV10", "before_relaxation": {"source": "a measured one from the Crystallography Open Database", "space_group": "P2_1/c", "cell": {"a": 8.964, "b": 9.096, "c": 9.573, "beta": 101.19}, "sites": [["Hg", "4e", 0.0951, 0.2115, 0.4141], ["H", "4e", 0.0482, 0.6254, 0.797], ["H", "4e", 0.1682, 0.7404, 0.7561], ["H", "4e", 0.2164, 0.5158, 0.0648], ["H", "4e", 0.2271, 0.5562, 0.4492], ["H", "4e", 0.2403, 0.7136, 0.5252], ["H", "4e", 0.3389, 0.0447, 0.4772], ["H", "4e", 0.3562, 0.585, 0.5873], ["H", "4e", 0.4241, 0.1647, 0.0743], ["H", "4e", 0.4533, 0.7056, 0.8943], ["H", "4e", 0.4892, 0.6962, 0.266], ["C", "4e", 0.0856, 0.6713, 0.7165], ["C", "4e", 0.1447, 0.5575, 0.6341], ["C", "4e", 0.2513, 0.6074, 0.5409], ["C", "4e", 0.2645, 0.0743, 0.536], ["C", "4e", 0.3422, 0.1517, 0.6618], ["C", "4e", 0.4671, 0.2414, 0.1422], ["O", "4e", 0.1143, 0.0736, 0.1407], ["O", "4e", 0.3131, 0.1321, 0.7802]]}}, "values": {"formation_energy_eV_per_atom": -0.257, "energy_above_hull_meV_per_atom": 182, "cohesive_energy_eV_per_atom": 4.26, "band_gap_eV": 3.22, "gap_is_direct": false, "least_direct_gap_eV": 3.24, "density_g_per_cm3": 2.93, "volume_Å3_per_atom": 9.4, "magnetic_order": "none", "formation_energy_with_spin_orbit_eV_per_atom": -0.258, "band_gap_with_spin_orbit_eV": 3.21, "least_direct_gap_with_spin_orbit_eV": 3.22, "covalent_groups_of_non_metals_per_formula_unit": {"C3H5O": 2}, "dimensions_of_bonding": 0, "is_polar": false, "nearest_neighbours_Å": {"H–C": 1.09, "C–O": 1.23, "Hg–C": 2.14}, "neighbours": {"Hg": "2 C at 2.14 Å (174° apart) and 3 O (1 at 2.78, 1 at 2.84 and 1 at 2.85 Å)", "H1, H2, H3, H4, H5, H6, H7, H8, H9 and H10": "1 C at 1.09 to 1.10 Å", "C1 and C4": "2 H at 1.09 Å (113° apart), 1 C at 1.46 Å and 1 Hg at 2.14 Å (C–C–Hg 108 to 110°)", "C2 and C5": "1 O at 1.23 to 1.24 Å and 2 C at 1.46 to 1.50 Å", "C3 and C6": "3 H at 1.09 to 1.10 Å and 1 C at 1.50 Å", "O1": "1 C at 1.24 Å and 2 Hg at 2.84 and 2.85 Å", "O2": "1 C at 1.23 Å and 1 Hg at 2.78 Å (C–O–Hg 128°)"}, "lowest_mixture_of_other_formulas": [{"formula": "CH4", "space_group": "I-43m", "share_of_atoms": 0.395, "formation_energy_eV_per_atom": -0.258, "structure_is_from": "the Materials Project"}, {"formula": "H2O", "space_group": "R-3", "share_of_atoms": 0.316, "formation_energy_eV_per_atom": -1.067, "structure_is_from": "the Materials Project"}, {"formula": "C", "share_of_atoms": 0.237}, {"formula": "Hg", "share_of_atoms": 0.053}], "energy_above_that_mixture_meV_per_atom": 182}, "measured": ["Measured at 173 K: a = 8.964 Å, b = 9.096 Å, c = 9.573 Å and β = 101.19° (source paper unknown; COD 4077298). The relaxed volume is 6.7% smaller. In the measured cell, the relaxed fractional coordinates put every atom but H within 0.12 Å of its measured place, and every H within 0.45 Å. A measured place of H is often rough, above all where it was found with X-rays, which hardly see H and put it too near the atom that it is bonded to.", "Measured: volume 10.07 Å³/atom (173 K, diffraction)."], "notes_on_the_results": {"notes": ["DFT reaches this structure both by itself and after a learned potential has taken the relaxation's first steps. No distortion of lower symmetry was looked for, except any that an order of spins or orbitals brings, so the crystal may be unstable against one.", "Its volume ends 7% smaller than in the measured structure from which it began. The calculation leaves out thermal and zero-point expansion.", "Through its 3 O, Hg shares corners with 2 Hg (Hg–O–Hg 113°). That count leaves out C.", "The strongest bonds, judged by their lengths, form separate HgH₁₀C₆O₂ groups, and the shortest contact between those is H–H at 2.21 Å. Between atoms other than H it is Hg–O at 2.78 Å.", "The formation energy is relative to solid Hg, H₂ molecules, graphite and O₂ molecules.", "The relaxed crystal is itself among the listed phases, and the Materials Project or the COD lists a sample in its space group.", "No moments survive from a start with parallel spins.", "The band gap is indirect, from Γ to the zone-boundary point k = (0.5, 0, 0). The least direct gap lies at the zone-boundary point k = (0.5, 0, 0). Here k is in the reciprocal axes of the conventional cell."]}, "run_times": {"relaxation_and_ground_state": ["The learned potential PET-MAD, first guess at the structure, which DFT may not use (76 atoms): 23 s on 4 vCPUs (Intel Xeon).", "r²SCAN+rVV10 single point (76 atoms, 12 k-points, spin-polarised): 4 s on one H100 GPU.", "r²SCAN+rVV10 single point (76 atoms, 18 k-points, spin-polarised): 23 s on 16 vCPUs (AMD EPYC).", "r²SCAN+rVV10 single point (76 atoms, 12 k-points): 15 s on 4 vCPUs (AMD EPYC 9R45).", "r²SCAN+rVV10 relaxation, 2 runs (76 atoms, 12 k-points): 83 s (11 steps) and 2.0 min (13 steps) on 4 vCPUs (Intel Xeon 6975P-C).", "r²SCAN+rVV10 relaxation (76 atoms, 60 k-points, 2 steps): 17 s on 16 vCPUs (AMD EPYC).", "r²SCAN+rVV10 single point with band energies, 2 runs (76 atoms, 18 k-points): 14 s (bands at 20 k-points) and 32 s (bands at 47 k-points) on 16 vCPUs.", "r²SCAN+rVV10 single point with band energies (76 atoms, 18 k-points, bands at 23 k-points): 3 s on one H100 GPU.", "r²SCAN+rVV10+SOC single point with band energies (76 atoms, 12 k-points, bands at 13 k-points): 29 s on 16 vCPUs (Intel Xeon 6975P-C).", "Together these used 47 vCPU-minutes and 7 s of an H100."]}}